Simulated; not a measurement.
{"formula": "IrBrCl2", "space_group": "C2/m", "property": "Mössbauer parameters", "of": {"nucleus": "193Ir"}, "method": {"name": "r²SCAN+rVV10", "program": "dft", "known_error": "These runs use's own PAW data, which differ from the ground state's."}, "notes": ["Spin–orbit coupling is left out, which can move the gradients at and beside Ir. In our tests it moved some heavy elements' by next to nothing, and Bi's in Bi₂Se₃ by over half.", "The remaining notes are on the crystal's structure and ground state.", "In our tests on compounds of Rh, Ir, Pd, Pt or Au with oxygen or a halogen, the gap in r²SCAN+rVV10 was typically 30 to 50% narrower than HSE06's, which may itself be too wide."], "values": {"sites": {"Ir": {"isomer_shift_mm_per_s": -1.71, "quadrupole_splitting_mm_per_s": 0.54, "Vzz_1e21_V_per_m2": 3.38, "asymmetry": 0.42, "Vzz_axis": "at 62° to its shortest bond (to Cl)"}}}, "structure": {"cell": {"a": 6.059, "b": 10.79, "c": 6.012, "beta": 107.44}, "sites": [["Ir", "4g", 0, 0.1688, 0], ["Br", "4i", 0.2281, 0, 0.2421], ["Cl", "8j", 0.2443, 0.3227, 0.2268]], "relaxed_in": "r²SCAN+rVV10", "starting_structure": "a calculated one, made by putting other elements into a structure from the Materials Project or the Crystallography Open Database and relaxing it with the learned potential PET-OMat"}, "ground_state": {"method": "r²SCAN+rVV10", "program": "dft", "energy_above_hull_meV_per_atom": 2, "magnetic_order": "none"}, "notes_on_the_results": {"notes": ["The parameters are for atoms at rest. Velocities are for the γ ray of 73 keV. The splitting has the sign of eQVzz, for the ground level's tabulated quadrupole moment Q of +751 mb (Stone, IAEA, INDC(NDS)-0833, 2021).", "By Löwdin's projections in the DFT code, Ir's d orbitals hold 7.72 electrons, and dxy + dx²−y² − (dxz + dyz)/2 − dz² is −0.02, with z along the axis of Vzz. These counts move charge from anions to cations, so they compare only between sites with like neighbours, and to about 0.03 electron. A positive imbalance makes Vzz more positive, but uneven p orbitals, which aren't counted, often outweigh it.", "The isomer shift is against Ir metal, from the density at the nucleus by a straight line that is fitted to the measured shifts of 7 sites. So few sites make the known error itself unsure, and five of them are complex ions, which we calculated in salts of our own choice."]}, "run_times": {"this_property": ["r²SCAN+rVV10 single point with electric field gradients (8 atoms, 6×6×6 k-mesh): 18 s on 4 vCPUs (Intel Xeon).", "r²SCAN+rVV10 single point (8 atoms, 6×6×6 k-mesh): 24 s on 4 vCPUs (Intel Xeon).", "Together these used 2.8 vCPU-minutes."]}}